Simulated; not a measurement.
{"formula": "FeSb2O4", "space_group": "P4_2/mbc", "property": "relaxed structure and ground state", "method": {"name": "vdW-DF3-opt2", "program": "VASP 6.6.1", "in_general": "The crystal is relaxed with density functional theory in VASP, a plane-wave PAW code, using vdW-DF3-opt2, a nonlocal van der Waals functional, with spin. DFT starts from a learned potential's guess (PET-MAD or PET-OMat) where that lies near the starting structure, and from the starting structure too where the guess goes far. A few collinear magnetic orders are tried wherever a moment survives, and the relaxation keeps the starting symmetry unless such an order lowers it. All this is at 0 K, for perfectly ordered crystals, without zero-point energy, spin–orbit coupling or a Hubbard U. VASP gives the energies, forces and stresses, and our own optimiser moves the atoms and the cell, with the stress corrected for the finite cutoff.", "caveats": ["This functional's exchange is a GGA's, which makes a magnetic insulator's gap far too narrow, or closes it. In our test rev-vdW-DF2 gave NiCl₂ 1.0 eV, where HSE06 gave 4.2.", "The ground state's runs didn't search the filling of the open d or f shell, so a state of lower energy, perhaps with a gap, may have been missed."]}, "notes": ["This functional's exchange is a GGA's, which makes a magnetic insulator's gap far too narrow, or closes it. In our test rev-vdW-DF2 gave NiCl₂ 1.0 eV, where HSE06 gave 4.2."], "values": {"volume_Å3_per_atom": 15.19, "density_g_per_cm3": 5.68, "formation_energy_eV_per_atom": -1.302, "band_gap_eV": 0.0, "magnetic_order": "antiferromagnetic", "net_spin_moment_μB_per_formula_unit": 0.0, "largest_atomic_spin_moment_μB": 3.38}, "structure": {"cell": {"a": 8.529, "c": 5.844}, "sites": [["Fe", "4d", 0, 0.5, 0.25], ["Sb", "8h", 0.1619, 0.168, 0], ["O", "8g", 0.1721, 0.6721, 0.25], ["O", "8h", 0.145, 0.3999, 0]], "relaxed_in": "vdW-DF3-opt2", "starting_structure": "a measured one from the Crystallography Open Database", "before_relaxation": {"space_group": "P4_2/mbc", "cell": {"a": 8.59, "c": 5.913}, "sites": [["Fe", "4d", 0, 0.5, 0.25], ["Sb", "8h", 0.1659, 0.1764, 0], ["O", "8g", 0.1794, 0.6794, 0.25], ["O", "8h", 0.1412, 0.3982, 0]]}}, "measured": ["Measured at an unlisted temperature: a = 8.590 Å and c = 5.913 Å (Tschermaks Mineralogische und Petrographische Mitteilungen 22, 236, 1975; COD 9009583). The relaxed volume is 2.6% smaller. In the measured cell, the relaxed fractional coordinates put every atom within 0.09 Å of its measured place. One Sb atom's 3 nearest O in the measured crystal lie at a mean of 1.96 Å, and in the relaxed one the same atoms lie at a mean of 2.02 Å. Either the calculation or the measurement may be at fault, since published coordinates are often much less sure than the cell."], "notes_on_the_results": {"notes": ["Relaxed FeSb₂O₄: space group P4_2/mbc, 28 atoms in the primitive cell, 15.19 Å³ per atom, 5.68 g/cm³", "Neighbours: Fe has 6 O (2 at 2.08 and 4 at 2.10 Å) [FeO₆ octahedron, angles 83 to 97°]. Sb has 4 O (1 at 1.98, 2 at 2.03 and 1 at 2.82 Å) [SbO₃ trigonal pyramid; 2 more O at 3.37 Å]. O1 has 2 Sb at 2.03 Å and 1 Fe at 2.08 Å. O2 has 2 Sb at 1.98 and 2.82 Å and 2 Fe at 2.10 Å. The shortest Fe–Fe distance is 2.92 Å, Fe–Sb 3.47 Å and Sb–Sb 3.57 Å.", "Formation energy: −1.302 eV per atom, from ferromagnetic bcc Fe (space group Im-3m), rhombohedral Sb (space group R-3m) and O₂ molecules.", "Magnetism: antiferromagnetic, with no net moment. Spins are parallel out to 5.84 Å, and opposed in all of the Fe–Fe pairs at 6.03 Å and in all at 6.70 Å. The spins form alternating (100) layers, 4.3 Å apart. The moments within atomic spheres, whose radii are about 0.4 of each atom's shortest bond and so grow with it, are Fe ±3.38, O1 ±0.03, O2 ±0.10 μB.", "No state is clearly lower than this one, of those found from 11 collinear starts. On the structure relaxed from parallel spins, rougher runs with fewer k-points give the states these energies in meV per Fe, by the share of Fe–Fe pairs that are opposed: this order (none at 2.92 Å and all at 6.03 Å), −11.3; parallel, 0; none at 2.92 Å and half at 6.03 Å, +1.9; half at 2.92 Å and half at 6.03 Å, +59; all at 2.92 Å and none at 6.03 Å, +117. With the full k-points, and relaxed only where that promised a gain, this state lies 8.5 meV per Fe below parallel spins. Relaxing this order promised next to no gain, so its structure is the one to which the parallel start relaxed. The list leaves out further states, from +67 up.", "Band gap (vdW-DF3-opt2): none, so it is a metal. Its Fermi level lies about 0.5 eV above a gap of about 0.5 eV, with 4 electrons between them for every 28 atoms. The density of states at the Fermi level, averaged over about 0.1 eV, is 0.54 per eV per atom."]}, "run_times": {"this_calculation": ["The learned potential PET-OMat, first guess at the structure, which DFT may not use (28 atoms): 13 s on 4 vCPUs (AMD EPYC).", "VASP, vdW-DF3-opt2 single point, 21 runs: from 1.8 min (28 atoms, 45 k-points, light settings) to 99 min (56 atoms, 64 k-points, spin-polarised) on 32 vCPUs, summing to 6.7 h.", "The learned potential PET-OMat, finite-difference Hessian to precondition DFT's relaxation, 4 runs: from 11 s (28 atoms) to 14 s (56 atoms) on 4 vCPUs (Intel Xeon), summing to 51 s.", "VASP, vdW-DF3-opt2 relaxation, 4 runs: from 31 min (28 atoms, 54 k-points, 8 steps) to 5.6 h (56 atoms, 36 k-points, spin-polarised, 11 steps) on 32 vCPUs (AMD EPYC), summing to 11 h.", "VASP, vdW-DF3-opt2 single point with band energies (28 atoms, 128 k-points, bands at 80 k-points, spin-polarised): 47 min on 32 vCPUs (Intel Xeon).", "Together these used 606 vCPU-hours."]}}